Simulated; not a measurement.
{"material": "amorphous SiO₂/largely crystalline HfO₂ with an oxide layer of 75% Ge and 25% Mg", "family": "dipole layers between amorphous silica and largely crystalline hafnia", "design": {"dopant": "Mg", "codopant": "Ge", "share": 75}, "added_cations_1e14_per_cm2": {"Ge": 5.44, "Mg": 1.81}, "method": "Learned potentials made this structure. NEP89 quenched the two films, and PET-MAD relaxed them, and then, with every mass set to 25 u, melted the middle of the stack at 5000 K, held it at 3200 K for 4.5 ps, cooled it to 1400 K in 9 ps and then to 100 K, and relaxed it. r²SCAN at 500 eV (PAW, Γ point, dipole correction) then relaxed it for up to 12 steps, towards 0.12 eV/Å. Atoms tagged 0 stayed where the potentials put them, and those tagged 2 moved as one body. The undoped stacks' and crystalline oxides' values were calculated beforehand in the DFT code, with the same PAW files. A threshold shift is the vacuum step of a blank, which is the same stack with a layer of HfO₂, less this stack's.", "check_against_measurements": "This method missed its check: for six elements, differences between mean shifts were 0.32 V off, where 0.25 was allowed and predicting no change gives 0.44. That supports a large change's direction, and not its size. The other quantities are unchecked. No measured shift was compared for Ge.", "limits": "There is no silicon channel, gate metal or fixed charge, and the layer was put at the interface by hand. The potentials have no explicit long-range electrostatics. PET-MAD's energies favour large dipoles more than r²SCAN's do, so it probably exaggerates differences between layers. The slab's free faces can set its gap. The melt's height is fixed by an assumed volume for each oxide, which the added thickness mostly repeats.", "note": "This is one small glass. Its step scatters from glass to glass by 0.6 to 1.2 V, depending on the layer, so only the mean of many is a prediction. A state's shares are as the DFT code divides it among the atoms, and another division would give other shares.", "zero_of_the_shifts": "The blank only adds HfO₂ to HfO₂, which should shift nothing, yet its vacuum step lies 0.26 ± 0.05 V from that of the stack with no layer, for an unknown cause. So the zero of these shifts is unsure by about that much, and those from the blank were mostly more negative than the measured ones. This layer's mean shift is negative from the blank and positive from the stack with no layer, so the calculation doesn't show which way it moves a threshold.", "threshold_shift_of_all_cells_V": {"mean": -0.193, "standard_error": 0.07, "cells": 127, "mean_from_the_stack_with_no_layer": 0.063}, "left_out_of_the_mean_because": "the gap was under 0.2 eV", "r2SCAN": {"vacuum_step_hafnia_less_silica_eV": -1.646, "slab_gap_eV": 0.023, "highest_filled_state_shares": {"O": 0.91, "Si": 0.01, "Hf": 0.03, "Ge": 0.06, "Mg": 0.0}, "lowest_empty_state_shares": {"O": 0.94, "Si": 0.0, "Hf": 0.03, "Ge": 0.02, "Mg": 0.0}, "threshold_shift_V": 0.028, "largest_force_left_eV_per_angstrom": 0.104, "dopants": {"Ge": {"effective_coordination_number": 3.73, "oxygen_bond_angstrom": 1.769, "share_of_its_oxygens_on_Si": 0.3, "share_of_its_oxygens_on_Hf": 0.65}, "Mg": {"effective_coordination_number": 4.09, "oxygen_bond_angstrom": 2.03, "share_of_its_oxygens_on_Si": 0.33, "share_of_its_oxygens_on_Hf": 0.89}}, "Si_O_Si_bridges": 42, "oxygens_on_one_Si": 12, "O_O_bonds": 0}, "structure_from_the_learned_potentials": {"cell_angstrom": [10.5, 10.5, 29.0], "elements": "O O O O Si O Si O O O O O Si O O Si Si Si O Si Si O O O Si O Si O O Si O O O Si O O O O O Si Si O O Si O O O O O Si Si O O O O O O Si Si O Si O O O Si Si O O Si O O Si O O Hf Hf O O O O O O O O O Hf Hf O Hf O Hf Hf Hf Hf O O Hf O Hf O O O O O O O O Hf Hf O Hf Hf Hf O O O Hf O O O O O O Hf O Hf O O O O O O Hf Hf O O O Hf O O O O Hf Hf O Ge O O O Ge Ge O O O O O Ge Ge Mg O O O Mg O O Ge", "tags": "1011000011011110101110010000111011011111000100010111010000001110010100101121121211222112121112222122121112122222112222212112111112122121111222121111111111111111111111", "positions_angstrom": [[3.347, 8.789, 9.826], [8.443, 6.073, 7.829], [9.453, 3.97, 15.191], [5.302, 10.392, 11.841], [9.724, 2.888, 8.31], [2.887, 0.908, 8.014], [4.263, 3.494, 6.982], [10.034, 6.24, 5.819], [0.898, 9.4, 10.018], [0.124, 5.057, 11.682], [4.219, 4.968, 6.315], [10.049, 6.82, 9.957], [3.671, 1.672, 9.196], [4.773, 6.676, 10.514], [3.53, 1.506, 13.468], [7.697, 0.242, 5.84], [3.14, 2.565, 14.651], [8.454, 5.959, 6.195], [10.068, 8.823, 14.628], [0.654, 6.493, 11.124], [9.035, 4.638, 11.824], [3.634, 6.554, 8.177], [2.22, 6.694, 6.013], [9.656, 0.528, 11.921], [1.938, 1.7, 6.928], [7.77, 4.581, 5.605], [6.352, 8.117, 6.099], [4.83, 7.526, 5.955], [8.184, 5.205, 10.516], [6.114, 0.426, 10.539], [8.97, 3.048, 11.911], [3.028, 2.708, 6.226], [8.918, 8.875, 8.997], [9.122, 5.669, 9.252], [8.655, 2.882, 7.122], [9.451, 1.901, 9.547], [4.14, 9.704, 14.165], [3.815, 1.979, 16.048], [2.783, 0.969, 10.416], [8.928, 1.639, 11.075], [7.491, 9.409, 8.483], [9.236, 10.458, 5.396], [0.541, 7.594, 7.914], [2.361, 9.873, 10.579], [6.641, 9.567, 5.367], [3.904, 3.24, 8.574], [10.012, 4.357, 8.945], [6.596, 9.596, 9.79], [6.643, 8.289, 7.682], [3.46, 7.141, 9.715], [9.114, 5.424, 14.662], [2.357, 9.653, 12.178], [7.672, 0.173, 7.474], [0.462, 7.559, 12.326], [0.144, 10.117, 7.681], [0.609, 8.67, 5.512], [5.844, 3.1, 6.811], [0.024, 8.908, 8.762], [0.727, 7.261, 6.313], [7.322, 1.73, 5.287], [0.472, 7.66, 13.953], [0.267, 0.754, 17.084], [2.117, 6.518, 10.445], [1.306, 0.767, 5.756], [0.179, 10.134, 6.051], [2.539, 9.627, 13.779], [0.671, 2.4, 7.729], [10.486, 6.259, 14.549], [3.73, 6.478, 6.58], [7.495, 7.1, 5.553], [5.173, 1.248, 9.516], [7.357, 3.101, 6.194], [4.207, 7.306, 18.167], [9.667, 8.959, 17.473], [7.437, 7.128, 23.284], [2.832, 6.113, 17.451], [6.439, 8.533, 16.156], [8.585, 1.878, 23.712], [5.524, 1.908, 20.064], [8.911, 3.629, 21.899], [0.056, 1.925, 19.975], [2.755, 4.066, 17.926], [3.334, 5.374, 23.71], [0.937, 3.625, 21.707], [0.898, 8.877, 23.665], [10.089, 0.18, 19.033], [4.98, 9.79, 16.178], [8.586, 8.876, 23.713], [6.208, 3.796, 19.647], [6.186, 3.63, 21.7], [10.474, 2.519, 16.023], [7.957, 7.863, 17.222], [5.696, 7.16, 19.483], [7.437, 3.628, 23.286], [3.34, 8.881, 23.709], [6.144, 8.879, 23.654], [4.776, 8.88, 22.179], [9.354, 6.56, 18.226], [10.028, 8.878, 22.19], [3.34, 1.878, 23.708], [2.46, 5.773, 15.503], [3.656, 3.628, 21.892], [2.881, 1.683, 18.845], [7.835, 3.908, 18.213], [5.194, 0.194, 17.929], [3.661, 7.129, 21.899], [6.404, 2.007, 13.073], [4.776, 1.88, 22.179], [7.44, 0.127, 23.286], [0.896, 1.88, 23.667], [10.028, 1.879, 22.191], [2.19, 3.627, 23.289], [6.384, 0.038, 19.549], [4.853, 9.034, 20.083], [8.909, 7.131, 21.894], [6.14, 5.379, 23.656], [2.19, 7.128, 23.29], [6.187, 7.127, 21.698], [0.939, 7.131, 21.706], [7.445, 5.427, 20.244], [3.66, 0.131, 21.892], [1.459, 0.066, 14.561], [8.156, 0.638, 18.991], [2.195, 0.128, 23.291], [3.049, 9.608, 16.7], [0.508, 7.59, 19.007], [4.175, 6.462, 13.124], [7.127, 8.598, 18.929], [1.321, 7.471, 17.126], [0.892, 5.382, 23.658], [6.904, 3.185, 15.496], [8.582, 5.381, 23.709], [4.774, 5.378, 22.181], [6.614, 4.772, 16.56], [6.144, 1.881, 23.653], [0.153, 3.502, 17.716], [10.114, 4.889, 20.056], [1.149, 3.64, 19.372], [8.04, 6.1, 15.695], [8.913, 0.128, 21.9], [0.938, 0.127, 21.71], [6.188, 0.127, 21.7], [1.043, 9.415, 16.444], [10.024, 5.381, 22.185], [8.437, 5.318, 13.166], [8.702, 5.188, 19.079], [2.004, 8.151, 14.346], [1.414, 9.474, 18.723], [1.58, 2.785, 14.946], [3.765, 2.634, 17.698], [5.118, 0.741, 13.361], [5.022, 5.662, 15.864], [6.121, 0.493, 14.922], [1.696, 5.922, 19.151], [6.725, 6.298, 17.928], [9.9, 8.918, 20.123], [3.857, 5.532, 14.549], [7.331, 1.84, 14.556], [3.276, 10.152, 18.732], [5.322, 3.488, 17.807], [3.898, 3.86, 14.071], [4.883, 5.271, 20.045], [10.064, 0.077, 13.702], [8.972, 1.319, 14.845], [7.371, 1.34, 10.794], [5.588, 6.939, 12.096]]}, "structure_after_r2SCAN": {"cell_angstrom": [10.5, 10.5, 29.0], "elements": "O O O O Si O Si O O O O O Si O O Si Si Si O Si Si O O O Si O Si O O Si O O O Si O O O O O Si Si O O Si O O O O O Si Si O O O O O O Si Si O Si O O O Si Si O O Si O O Si O O Hf Hf O O O O O O O O O Hf Hf O Hf O Hf Hf Hf Hf O O Hf O Hf O O O O O O O O Hf Hf O Hf Hf Hf O O O Hf O O O O O O Hf O Hf O O O O O O Hf Hf O O O Hf O O O O Hf Hf O Ge O O O Ge Ge O O O O O Ge Ge Mg O O O Mg O O Ge", "tags": "1011000011011110101110010000111011011111000100010111010000001110010100101121121211222112121112222122121112122222112222212112111112122121111222121111111111111111111111", "positions_angstrom": [[3.343, 8.819, 9.789], [8.443, 6.073, 7.829], [9.466, 4.148, 15.295], [5.334, 10.439, 11.87], [9.724, 2.888, 8.31], [2.887, 0.908, 8.014], [4.263, 3.494, 6.982], [10.034, 6.24, 5.819], [0.892, 9.404, 10.026], [0.121, 5.115, 11.73], [4.219, 4.968, 6.315], [10.047, 6.83, 9.954], [3.667, 1.682, 9.187], [4.74, 6.722, 10.537], [3.53, 1.619, 13.447], [7.697, 0.242, 5.84], [3.119, 2.665, 14.628], [8.454, 5.959, 6.195], [10.049, 8.975, 14.607], [0.639, 6.538, 11.127], [9.034, 4.68, 11.838], [3.634, 6.554, 8.177], [2.22, 6.694, 6.013], [9.638, 0.571, 11.901], [1.938, 1.7, 6.928], [7.77, 4.581, 5.605], [6.352, 8.117, 6.099], [4.83, 7.526, 5.955], [8.192, 5.234, 10.526], [6.12, 0.451, 10.535], [8.971, 3.09, 11.926], [3.028, 2.708, 6.226], [8.917, 8.871, 9.001], [9.126, 5.672, 9.244], [8.655, 2.882, 7.122], [9.435, 1.914, 9.548], [4.122, 9.808, 14.186], [3.822, 2.108, 16.028], [2.775, 0.994, 10.411], [8.909, 1.69, 11.068], [7.491, 9.409, 8.483], [9.236, 10.458, 5.396], [0.541, 7.594, 7.914], [2.357, 9.899, 10.551], [6.641, 9.567, 5.367], [3.904, 3.24, 8.574], [10.012, 4.357, 8.945], [6.619, 9.616, 9.811], [6.643, 8.289, 7.682], [3.437, 7.173, 9.693], [9.044, 5.546, 14.674], [2.394, 9.666, 12.154], [7.672, 0.173, 7.474], [0.439, 7.634, 12.311], [0.144, 10.117, 7.681], [0.609, 8.67, 5.512], [5.844, 3.1, 6.811], [0.024, 8.908, 8.762], [0.727, 7.261, 6.313], [7.322, 1.73, 5.287], [0.416, 7.783, 13.922], [0.253, 0.839, 17.057], [2.11, 6.562, 10.46], [1.306, 0.767, 5.756], [0.179, 10.134, 6.051], [2.542, 9.705, 13.745], [0.671, 2.4, 7.729], [10.379, 6.433, 14.572], [3.73, 6.478, 6.58], [7.495, 7.1, 5.553], [5.163, 1.236, 9.507], [7.357, 3.101, 6.194], [4.188, 7.421, 18.222], [9.685, 9.042, 17.477], [7.509, 7.223, 23.311], [2.868, 6.219, 17.422], [6.409, 8.709, 16.213], [8.657, 1.973, 23.739], [5.532, 1.998, 20.096], [8.983, 3.724, 21.926], [0.103, 1.982, 20.002], [2.767, 4.182, 17.892], [3.407, 5.469, 23.736], [1.009, 3.72, 21.733], [0.97, 8.972, 23.691], [10.075, 0.288, 18.982], [4.963, 9.971, 16.18], [8.658, 8.971, 23.739], [6.23, 3.885, 19.675], [6.258, 3.725, 21.726], [10.45, 2.636, 16.019], [7.932, 7.973, 17.232], [5.706, 7.267, 19.509], [7.51, 3.723, 23.312], [3.413, 8.976, 23.735], [6.217, 8.974, 23.68], [4.849, 8.975, 22.206], [9.339, 6.639, 18.199], [10.101, 8.973, 22.217], [3.412, 1.973, 23.735], [2.351, 5.888, 15.467], [3.728, 3.723, 21.918], [2.836, 1.839, 18.85], [7.825, 4.015, 18.193], [5.163, 0.335, 17.962], [3.733, 7.224, 21.926], [6.353, 2.158, 13.049], [4.848, 1.975, 22.205], [7.512, 0.222, 23.312], [0.968, 1.974, 23.694], [10.1, 1.974, 22.218], [2.262, 3.722, 23.316], [6.372, 0.138, 19.566], [4.892, 9.145, 20.114], [8.982, 7.226, 21.92], [6.212, 5.474, 23.683], [2.262, 7.223, 23.316], [6.259, 7.222, 21.724], [1.011, 7.226, 21.732], [7.494, 5.517, 20.242], [3.732, 0.226, 21.919], [1.464, 0.167, 14.509], [8.166, 0.744, 19.01], [2.267, 0.223, 23.317], [3.006, 9.781, 16.728], [0.502, 7.658, 18.956], [4.225, 6.634, 13.222], [7.147, 8.699, 18.951], [1.368, 7.614, 17.112], [0.965, 5.477, 23.684], [6.889, 3.384, 15.423], [8.655, 5.476, 23.735], [4.846, 5.473, 22.208], [6.556, 4.884, 16.589], [6.216, 1.976, 23.679], [0.148, 3.545, 17.766], [10.166, 4.986, 20.06], [1.206, 3.705, 19.362], [7.934, 6.228, 15.67], [8.985, 0.223, 21.926], [1.011, 0.222, 21.736], [6.26, 0.222, 21.726], [1.017, 9.524, 16.358], [10.096, 5.476, 22.211], [8.401, 5.351, 13.18], [8.748, 5.25, 19.075], [1.955, 8.257, 14.356], [1.432, 9.539, 18.777], [1.555, 2.86, 14.942], [3.77, 2.743, 17.686], [5.116, 0.851, 13.341], [4.834, 5.708, 16.017], [6.119, 0.652, 14.924], [1.704, 6.025, 19.11], [6.693, 6.417, 17.932], [9.971, 9.036, 20.128], [3.795, 5.634, 14.568], [7.306, 2.01, 14.512], [3.271, 10.301, 18.768], [5.34, 3.554, 17.839], [3.834, 3.987, 14.043], [4.93, 5.361, 20.071], [10.056, 0.231, 13.681], [8.958, 1.492, 14.827], [7.346, 1.404, 10.811], [5.578, 7.012, 12.072]]}, "run_times": ["melt and quench of 2 cells with the learned potential PET-MAD, 64 runs (166 atoms): 1,960 to 6,501 s each on 4 vCPUs (AMD EPYC, Intel Xeon).", "r²SCAN relaxation, 128 runs (166 atoms): 92 to 930 s each on 16 vCPUs (AMD EPYC, Intel Xeon).", "HSE06 single point, 4 runs (166 atoms): 463 to 975 s each on 16 vCPUs (AMD EPYC, Intel Xeon)."]}